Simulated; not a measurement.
{"formula": "LiGaS2", "space_group": "Pna2_1", "property": "relaxed structure and ground state", "method": {"name": "r²SCAN", "program": "dft", "in_general": "The crystal is relaxed with density functional theory in a plane-wave PAW code, using r²SCAN, a meta-GGA functional, with spin. DFT starts from a learned potential's guess (PET-MAD or PET-OMat) where that lies near the starting structure, and from the starting structure too where the guess goes far. A few collinear magnetic orders are tried wherever a moment survives, and the relaxation keeps the starting symmetry unless such an order lowers it. All this is at 0 K, for perfectly ordered crystals, without zero-point energy, spin–orbit coupling, a Hubbard U or long-range dispersion forces."}, "structure": {"cell": {"a": 6.532, "b": 7.87, "c": 6.244}, "sites": [["Li", "4a", 0.0854, 0.1224, 0], ["Ga", "4a", 0.0734, 0.626, 0.0037], ["S", "4a", 0.0663, 0.6163, 0.3699], ["S", "4a", 0.0944, 0.1363, 0.3892]], "relaxed_in": "r²SCAN", "starting_structure": "a measured one from the Crystallography Open Database", "before_relaxation": {"space_group": "Pna2_1", "cell": {"a": 6.513, "b": 7.863, "c": 6.218}, "sites": [["Li", "4a", 0.083, 0.123, 0], ["Ga", "4a", 0.0735, 0.626, 0.0068], ["S", "4a", 0.0662, 0.6164, 0.3734], ["S", "4a", 0.0944, 0.1367, 0.392]]}}, "values": {"volume_Å3_per_atom": 20.06, "density_g_per_cm3": 2.91, "formation_energy_eV_per_atom": -1.193, "cohesive_energy_eV_per_atom": 3.77, "band_gap_eV": 3.66, "least_direct_gap_eV": 3.66, "magnetic_order": "none"}, "measured": ["Measured at an unlisted temperature: a = 6.513 Å, b = 7.863 Å and c = 6.218 Å (Isaenko et al., Crystal Research and Technology 38, 379, 2003; COD 1531588). The relaxed volume is 0.8% larger. In the measured cell, the relaxed fractional coordinates put every atom within 0.03 Å of its measured place."], "notes_on_the_results": {"notes": ["Relaxed LiGaS₂: space group Pna2_1, 16 atoms in the primitive cell, 20.06 Å³ per atom, 2.91 g/cm³", "Neighbours: Li has 4 S (2 at 2.42, 1 at 2.43 and 1 at 2.45 Å) [LiS₄ tetrahedron, angles 107 to 114°]. Ga has 4 S (1 at 2.27, 1 at 2.28 and 2 at 2.29 Å) [GaS₄ tetrahedron]. S1 has 2 Ga at 2.27 and 2.29 Å and 2 Li at 2.42 Å. S2 has 2 Ga at 2.28 and 2.29 Å and 2 Li at 2.43 and 2.45 Å. The shortest Li–Ga distance is 3.74 Å, Ga–Ga 3.80 Å and Li–Li 3.83 Å.", "Formation energy: −1.193 eV per atom, from bcc Li (space group Im-3m), α-Ga (space group Cmce) and orthorhombic S₈ (space group Fddd).", "Magnetism: no moments survive from a start with parallel spins.", "Band gap (r²SCAN): 3.66 eV, direct, at Γ."]}, "run_times": {"this_calculation": ["r²SCAN single point, 2 runs (16 atoms): 22 s (36 k-points, spin-polarised) and 23 s (120 k-points) on 4 vCPUs (AMD EPYC).", "r²SCAN relaxation (16 atoms, 36 k-points, 5 steps): 22 s on 4 vCPUs (AMD EPYC).", "r²SCAN single point with band energies (16 atoms, 36 k-points, bands at 55 k-points): 10 s on 16 vCPUs (AMD EPYC).", "r²SCAN single point with band energies (16 atoms, 36 k-points, bands at 4 k-points): 11 s on 4 vCPUs (AMD EPYC).", "Together these used 7.9 vCPU-minutes."]}}